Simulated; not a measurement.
{"material": "amorphous Sc₂O₃ on monolayer MoS₂", "family": "amorphous insulators on monolayer channels", "design": {"channel": "MoS2", "host": "Sc", "guest": null, "share": 0.2, "nitrogen": 0}, "what": "one periodic stack of amorphous Sc₂O₃ and monolayer MoS₂, with two interfaces", "formula": "Mo12Sc46H8O73S24", "method": "A stack is periodic, with one perfect trigonal prismatic sheet of 12 formula units between the two faces of a film of the insulator. The film was melted and quenched alone by the learned potential PET-MAD, with every mass set to 25 u, and four hydrogens on each face, which extra anions balance (two H₂O in an oxide). Restraints kept it within 21 Å, the anions apart, and each hydrogen on an anion near its face. That potential, with D3's dispersion, laid the sheet on the film and set the stack's height. Then r²SCAN+rVV10 relaxed its atoms for up to about eight steps at Γ, and r²SCAN at one other k-point lined up the sheet and the film's middle by the potentials at their atoms. The insulator's edges are medians over 6 cells of the glass alone, which PET-MAD quenched and r²SCAN relaxed. They are from PBE0 with 1/ε∞ of exact exchange, in one snapshot of PET-MAD's zero-point and 300 K vibrations. The sheet is cut from the 2H crystal, as r²SCAN+rVV10 relaxes that. Its edges are the free sheet's in HSE06, each moved as spin–orbit coupling moves r²SCAN's. The code is our DFT code, but for the crystal, the spin–orbit shifts and the glass's ε∞, which are VASP's.", "check_against_measurements": {"summary": "This method failed its check, against 20 barriers for holes by photoemission on MoS₂ and WS₂ of one or more layers. A change of insulator was 1.31 eV off (root mean square), where 0.5 was allowed and predicting no change gives 1.28. The values were 1.0 eV off, and the worst, one each of TiO₂ and ZnO, 2.5 eV. Three changes of channel on silica were 0.95 eV off, against 0.57. Six conduction edges by internal photoemission were from 0.4 eV too low to 1.4 eV too high. These figures are from before hydrogen was tethered to the anions in the melt. The channel's gap, which the barrier for electrons subtracts, is unchecked, as are the density, the permittivity and the bonds.", "properties": {}}, "caveats": ["The barriers rest on the dipoles of the film's faces, which the potential and the assumed amount of hydrogen set, and the standard errors leave that out. The potential feels no long-range field, and nothing keeps a film unpolarised. So a stack's barriers are for the film's middle, between faces whose own can differ by 2 eV. An insulator that is grown on a sheet may meet it quite differently, and its screening of the sheet's gap isn't included.", "A stack has a gap if r²SCAN gives it over 0.3 eV at its one k-point. The others are averaged in, and the mean is unsound if they are the majority.", "By our own rule, a cell is partly crystallised if its cations' strongest Bragg peak is over half a perfect crystal's. Glassy ones have 0.15 to 0.4 of it, and some lie between.", "The hybrid's gaps of these glasses can miss those of real films by about 2 eV either way. Silica's is 9.9 eV against a measured 8.9 (Afanas'ev and Stesmans, 2000).", "The quick quench leaves defects in some films, such as molecules of water, or silicon with under four anions."], "this_stack": {"electron_barrier_ev": 2.494, "hole_barrier_ev": 1.195, "r2scan_gap_at_one_k_point_ev": 1.977}, "mean_of_all_stacks": {"electron_barrier_ev": 2.742, "hole_barrier_ev": 0.947, "percent_with_a_gap": 100.0}, "partly_crystallised": false, "strongest_bragg_peak_of_the_cations": 0.422, "closest_pair_across_without_hydrogen": {"atoms": "S–O", "angstrom": 2.77}, "hydrogens_on_no_anion": 0, "oxygens_with_two_or_more_hydrogens": 0, "quench_ps": 14.7, "structure_from_learned_potential": {"lattice_angstrom": [[11.0, 0.0, 0.0], [-5.5, 9.526, 0.0], [0.0, 0.0, 21.689]], "sites_fractional": [["Mo", 0.1829, 0.6651, 0.066], ["S", 0.8531, 0.3361, 0.9949], ["S", 0.8503, 0.333, 0.1381], ["Mo", 0.3495, 0.9982, 0.0668], ["S", 0.0163, 0.6659, 0.9946], ["S", 0.0188, 0.666, 0.1384], ["Mo", 0.1837, 0.1665, 0.0668], ["S", 0.8524, 0.836, 0.9962], ["S", 0.851, 0.8326, 0.1374], ["Mo", 0.3497, 0.499, 0.0656], ["S", 0.0175, 0.167, 0.9949], ["S", 0.0169, 0.167, 0.1387], ["Mo", 0.5153, 0.8307, 0.0644], ["S", 0.1828, 0.499, 0.9943], ["S", 0.1843, 0.5, 0.1379], ["Mo", 0.5168, 0.3328, 0.0668], ["S", 0.1835, 0.9994, 0.9948], ["S", 0.1833, 0.9989, 0.1385], ["Mo", 0.6838, 0.6657, 0.0662], ["S", 0.3499, 0.3317, 0.9944], ["S", 0.3506, 0.3347, 0.1378], ["Mo", 0.8514, 0.001, 0.0665], ["S", 0.5174, 0.6637, 0.9938], ["S", 0.5166, 0.6673, 0.1366], ["Mo", 0.6852, 0.1679, 0.065], ["S", 0.3485, 0.8317, 0.9941], ["S", 0.3505, 0.8315, 0.1375], ["Mo", 0.8516, 0.5004, 0.0669], ["S", 0.516, 0.1649, 0.9956], ["S", 0.5191, 0.166, 0.1373], ["Mo", 0.018, 0.8321, 0.0668], ["S", 0.6839, 0.4985, 0.9952], ["S", 0.6838, 0.4997, 0.1388], ["Mo", 0.0178, 0.3336, 0.0666], ["S", 0.6842, 0.9991, 0.9935], ["S", 0.6808, 0.9995, 0.1356], ["Sc", 0.9951, 0.3546, 0.5434], ["Sc", 0.6064, 0.3816, 0.3875], ["O", 0.4917, 0.4089, 0.6959], ["O", 0.2449, 0.4626, 0.6699], ["O", 0.1573, 0.0962, 0.6393], ["Sc", 0.4502, 0.4293, 0.499], ["O", 0.3711, 0.1764, 0.2412], ["O", 0.285, 0.2426, 0.465], ["Sc", 0.654, 0.3638, 0.5662], ["Sc", 0.9008, 0.0473, 0.4561], ["Sc", 0.0903, 0.8693, 0.4946], ["O", 0.8595, 0.4483, 0.5382], ["Sc", 0.5781, 0.9025, 0.4341], ["Sc", 0.9584, 0.566, 0.4568], ["O", 0.9514, 0.3747, 0.3159], ["O", 0.536, 0.5219, 0.4195], ["Sc", 0.9456, 0.2866, 0.8399], ["O", 0.727, 0.8452, 0.4877], ["O", 0.89, 0.8719, 0.364], ["Sc", 0.7095, 0.3416, 0.8272], ["O", 0.4116, 0.2132, 0.3683], ["O", 0.0179, 0.0034, 0.5109], ["Sc", 0.783, 0.2404, 0.3648], ["Sc", 0.0957, 0.2553, 0.6633], ["O", 0.0753, 0.7953, 0.8292], ["Sc", 0.3716, 0.2117, 0.6636], ["O", 0.5856, 0.9962, 0.5177], ["O", 0.0389, 0.6712, 0.3684], ["O", 0.2526, 0.1303, 0.8404], ["O", 0.046, 0.5589, 0.6926], ["Sc", 0.2217, 0.2041, 0.3734], ["O", 0.7454, 0.1938, 0.8681], ["Sc", 0.4451, 0.9796, 0.5752], ["O", 0.9189, 0.4505, 0.8089], ["Sc", 0.4268, 0.3136, 0.7927], ["O", 0.5232, 0.2834, 0.8691], ["Sc", 0.9925, 0.906, 0.6624], ["O", 0.8057, 0.4141, 0.4055], ["O", 0.1464, 0.3331, 0.8564], ["O", 0.0292, 0.1951, 0.3905], ["O", 0.6561, 0.4821, 0.7938], ["O", 0.1819, 0.9613, 0.4123], ["Sc", 0.0753, 0.6461, 0.7779], ["O", 0.7719, 0.4537, 0.6516], ["O", 0.4552, 0.9868, 0.4024], ["O", 0.7088, 0.7477, 0.7623], ["O", 0.3922, 0.5557, 0.5424], ["O", 0.1134, 0.5511, 0.5829], ["Sc", 0.8845, 0.3567, 0.7055], ["O", 0.7323, 0.5722, 0.3455], ["Sc", 0.6007, 0.6394, 0.8382], ["O", 0.3943, 0.9396, 0.849], ["O", 0.4043, 0.1263, 0.7416], ["O", 0.7006, 0.2495, 0.7462], ["Sc", 0.692, 0.9939, 0.8486], ["O", 0.4119, 0.4801, 0.8203], ["Sc", 0.265, 0.7968, 0.3879], ["Sc", 0.8913, 0.5449, 0.3136], ["Sc", 0.2513, 0.9692, 0.7975], ["O", 0.7831, 0.9251, 0.2551], ["O", 0.4324, 0.6889, 0.7143], ["Sc", 0.4367, 0.6016, 0.3591], ["Sc", 0.5524, 0.0803, 0.7096], ["O", 0.3948, 0.3218, 0.5845], ["O", 0.6409, 0.2504, 0.3173], ["O", 0.6239, 0.7691, 0.3634], ["Sc", 0.1113, 0.4148, 0.3723], ["O", 0.0144, 0.2914, 0.7496], ["O", 0.8616, 0.1642, 0.5085], ["Sc", 0.4346, 0.0947, 0.3041], ["O", 0.0857, 0.4634, 0.4597], ["Sc", 0.7343, 0.7089, 0.42], ["O", 0.2382, 0.2648, 0.7387], ["Sc", 0.4372, 0.5127, 0.6278], ["O", 0.222, 0.603, 0.8067], ["O", 0.8908, 0.2428, 0.6323], ["O", 0.9173, 0.7109, 0.7164], ["O", 0.3404, 0.7784, 0.5895], ["O", 0.1196, 0.2829, 0.5722], ["O", 0.2909, 0.0182, 0.5337], ["O", 0.7955, 0.7157, 0.8761], ["O", 0.1629, 0.7348, 0.4776], ["O", 0.3897, 0.7161, 0.4322], ["O", 0.5568, 0.2946, 0.4792], ["O", 0.9203, 0.7201, 0.2667], ["Sc", 0.0983, 0.1442, 0.8049], ["O", 0.0422, 0.9774, 0.7511], ["Sc", 0.7733, 0.7447, 0.5591], ["Sc", 0.195, 0.1617, 0.5469], ["O", 0.9706, 0.7751, 0.5908], ["O", 0.5489, 0.7851, 0.8588], ["Sc", 0.0755, 0.8727, 0.3237], ["O", 0.8957, 0.0704, 0.8381], ["O", 0.2602, 0.6282, 0.3305], ["O", 0.7588, 0.0491, 0.3857], ["O", 0.5196, 0.1669, 0.6251], ["O", 0.8858, 0.7049, 0.4749], ["O", 0.5962, 0.9726, 0.6428], ["Sc", 0.6362, 0.8301, 0.6944], ["O", 0.6404, 0.6728, 0.6418], ["Sc", 0.9176, 0.0433, 0.3215], ["Sc", 0.6997, 0.5622, 0.7074], ["Sc", 0.4057, 0.7832, 0.7948], ["O", 0.6035, 0.9566, 0.7634], ["O", 0.2706, 0.8208, 0.7336], ["Sc", 0.2545, 0.6607, 0.663], ["Sc", 0.3852, 0.1062, 0.4507], ["O", 0.5243, 0.5897, 0.2728], ["O", 0.2776, 0.3985, 0.3522], ["Sc", 0.2549, 0.4579, 0.7674], ["Sc", 0.7595, 0.0517, 0.5837], ["Sc", 0.7386, 0.7262, 0.2875], ["O", 0.2661, 0.8953, 0.3055], ["Sc", 0.9093, 0.803, 0.7959], ["O", 0.1067, 0.0699, 0.3018], ["O", 0.646, 0.5372, 0.5456], ["Sc", 0.9579, 0.5896, 0.6129], ["O", 0.8324, 0.9334, 0.6299], ["Sc", 0.2708, 0.6398, 0.5155], ["H", 0.2408, 0.6367, 0.2879], ["H", 0.4787, 0.5021, 0.2506], ["H", 0.7354, 0.9438, 0.2223], ["H", 0.2723, 0.1469, 0.2449], ["H", 0.2168, 0.3694, 0.8881], ["H", 0.8403, 0.6914, 0.9078], ["H", 0.4607, 0.198, 0.8905], ["H", 0.3705, 0.9145, 0.8918]]}, "structure_after_r2scan": {"lattice_angstrom": [[11.0, 0.0, 0.0], [-5.5, 9.526, 0.0], [0.0, 0.0, 21.689]], "sites_fractional": [["Mo", 0.2458, 0.6812, 0.0646], ["S", 0.9158, 0.3496, 0.9908], ["S", 0.9122, 0.3475, 0.1353], ["Mo", 0.4127, 0.0152, 0.065], ["S", 0.0806, 0.6818, 0.9917], ["S", 0.0791, 0.6808, 0.1366], ["Mo", 0.2462, 0.1813, 0.0647], ["S", 0.9164, 0.8509, 0.9927], ["S", 0.9142, 0.8502, 0.1358], ["Mo", 0.4132, 0.5151, 0.0646], ["S", 0.0809, 0.1816, 0.9922], ["S", 0.0785, 0.181, 0.1365], ["Mo", 0.5794, 0.8483, 0.0629], ["S", 0.2474, 0.5156, 0.9923], ["S", 0.246, 0.5145, 0.1368], ["Mo", 0.5784, 0.3478, 0.0644], ["S", 0.2469, 0.0153, 0.9922], ["S", 0.2447, 0.0129, 0.1361], ["Mo", 0.7479, 0.6827, 0.0637], ["S", 0.4117, 0.3483, 0.9926], ["S", 0.4128, 0.3489, 0.1366], ["Mo", 0.9133, 0.0157, 0.0634], ["S", 0.5793, 0.6797, 0.992], ["S", 0.582, 0.6839, 0.1353], ["Mo", 0.7458, 0.183, 0.0621], ["S", 0.4112, 0.848, 0.9926], ["S", 0.414, 0.848, 0.1365], ["Mo", 0.9141, 0.5151, 0.0637], ["S", 0.577, 0.1812, 0.9924], ["S", 0.5809, 0.1823, 0.1363], ["Mo", 0.0802, 0.8479, 0.0641], ["S", 0.7461, 0.5135, 0.9921], ["S", 0.7468, 0.515, 0.1358], ["Mo", 0.0804, 0.3483, 0.064], ["S", 0.7452, 0.0143, 0.9902], ["S", 0.7456, 0.0181, 0.1333], ["Sc", 0.9766, 0.3504, 0.5432], ["Sc", 0.5894, 0.3735, 0.3887], ["O", 0.4737, 0.4084, 0.697], ["O", 0.2289, 0.4615, 0.6687], ["O", 0.1384, 0.0942, 0.6405], ["Sc", 0.4315, 0.4229, 0.4988], ["O", 0.3809, 0.1702, 0.2393], ["O", 0.2674, 0.2349, 0.4656], ["Sc", 0.6345, 0.3597, 0.5678], ["Sc", 0.8821, 0.0401, 0.4564], ["Sc", 0.0733, 0.8657, 0.4949], ["O", 0.8402, 0.4433, 0.5392], ["Sc", 0.561, 0.8963, 0.4347], ["Sc", 0.9424, 0.5627, 0.4583], ["O", 0.9349, 0.3719, 0.3182], ["O", 0.5199, 0.5164, 0.4197], ["Sc", 0.9301, 0.2879, 0.839], ["O", 0.7086, 0.8403, 0.4874], ["O", 0.8737, 0.8617, 0.3642], ["Sc", 0.6925, 0.3402, 0.828], ["O", 0.394, 0.2055, 0.3685], ["O", 0.9989, 0.998, 0.512], ["Sc", 0.772, 0.2358, 0.3699], ["Sc", 0.0779, 0.2548, 0.6632], ["O", 0.0533, 0.7921, 0.8312], ["Sc", 0.3524, 0.2103, 0.665], ["O", 0.5665, 0.9931, 0.5176], ["O", 0.0224, 0.6674, 0.3703], ["O", 0.2351, 0.1314, 0.8413], ["O", 0.0263, 0.5565, 0.6924], ["Sc", 0.203, 0.1933, 0.374], ["O", 0.7317, 0.1939, 0.8689], ["Sc", 0.4281, 0.9755, 0.5766], ["O", 0.9006, 0.4486, 0.8086], ["Sc", 0.4089, 0.311, 0.7944], ["O", 0.5033, 0.2694, 0.869], ["Sc", 0.9749, 0.9035, 0.6638], ["O", 0.7901, 0.4106, 0.4077], ["O", 0.1293, 0.3341, 0.856], ["O", 0.0092, 0.187, 0.3895], ["O", 0.6366, 0.4812, 0.7964], ["O", 0.1644, 0.958, 0.4128], ["Sc", 0.0536, 0.6451, 0.7778], ["O", 0.7529, 0.4526, 0.6525], ["O", 0.4375, 0.9809, 0.4019], ["O", 0.6898, 0.7486, 0.7632], ["O", 0.3729, 0.5487, 0.5416], ["O", 0.0954, 0.5478, 0.5827], ["Sc", 0.8649, 0.3546, 0.7053], ["O", 0.7156, 0.5635, 0.3465], ["Sc", 0.5802, 0.6401, 0.8386], ["O", 0.3715, 0.9394, 0.8493], ["O", 0.3846, 0.1245, 0.7424], ["O", 0.6821, 0.2478, 0.747], ["Sc", 0.6757, 0.9934, 0.8475], ["O", 0.3927, 0.4775, 0.8222], ["Sc", 0.2465, 0.7881, 0.3888], ["Sc", 0.8756, 0.5355, 0.3163], ["Sc", 0.2267, 0.9674, 0.7969], ["O", 0.7672, 0.9092, 0.2522], ["O", 0.4117, 0.6852, 0.7171], ["Sc", 0.4199, 0.5943, 0.3593], ["Sc", 0.5325, 0.0791, 0.7103], ["O", 0.3767, 0.3175, 0.5849], ["O", 0.6275, 0.2399, 0.3225], ["O", 0.6078, 0.7611, 0.3626], ["Sc", 0.0963, 0.4077, 0.3731], ["O", 0.9964, 0.2897, 0.7484], ["O", 0.8426, 0.1595, 0.5075], ["Sc", 0.4237, 0.083, 0.3093], ["O", 0.0695, 0.4588, 0.4602], ["Sc", 0.7171, 0.7019, 0.4205], ["O", 0.222, 0.265, 0.7388], ["Sc", 0.4209, 0.5097, 0.6271], ["O", 0.2013, 0.601, 0.806], ["O", 0.8726, 0.2419, 0.6316], ["O", 0.8978, 0.7095, 0.7198], ["O", 0.326, 0.7735, 0.5903], ["O", 0.1008, 0.2786, 0.5721], ["O", 0.2721, 0.0128, 0.5348], ["O", 0.7729, 0.7221, 0.8784], ["O", 0.147, 0.7314, 0.4783], ["O", 0.3732, 0.7104, 0.4323], ["O", 0.5384, 0.2894, 0.4803], ["O", 0.9027, 0.708, 0.2667], ["Sc", 0.0819, 0.1458, 0.8045], ["O", 0.0338, 0.9761, 0.7529], ["Sc", 0.7557, 0.741, 0.5597], ["Sc", 0.1765, 0.1567, 0.5478], ["O", 0.9521, 0.7718, 0.5927], ["O", 0.5281, 0.7858, 0.86], ["Sc", 0.0583, 0.8642, 0.3239], ["O", 0.8785, 0.0685, 0.8357], ["O", 0.241, 0.619, 0.3313], ["O", 0.7404, 0.0388, 0.3846], ["O", 0.5015, 0.1649, 0.6262], ["O", 0.8685, 0.7004, 0.4765], ["O", 0.5786, 0.9712, 0.6432], ["Sc", 0.6154, 0.8275, 0.6953], ["O", 0.6223, 0.6712, 0.6426], ["Sc", 0.8988, 0.0317, 0.3214], ["Sc", 0.6811, 0.5613, 0.7089], ["Sc", 0.3842, 0.7832, 0.7961], ["O", 0.5826, 0.9544, 0.7637], ["O", 0.2495, 0.8195, 0.7338], ["Sc", 0.2345, 0.6572, 0.6633], ["Sc", 0.3685, 0.1004, 0.4523], ["O", 0.5067, 0.5795, 0.2726], ["O", 0.2622, 0.3903, 0.354], ["Sc", 0.2415, 0.4611, 0.7662], ["Sc", 0.7433, 0.0504, 0.5848], ["Sc", 0.7215, 0.7117, 0.288], ["O", 0.2496, 0.8867, 0.3066], ["Sc", 0.8909, 0.8058, 0.798], ["O", 0.0884, 0.0606, 0.3016], ["O", 0.6267, 0.5336, 0.5466], ["Sc", 0.9387, 0.5851, 0.6124], ["O", 0.8152, 0.9321, 0.6313], ["Sc", 0.2542, 0.6351, 0.5162], ["H", 0.2189, 0.6278, 0.289], ["H", 0.4597, 0.4896, 0.2522], ["H", 0.6837, 0.9117, 0.2412], ["H", 0.284, 0.1483, 0.2402], ["H", 0.2085, 0.3787, 0.8835], ["H", 0.8138, 0.6835, 0.9056], ["H", 0.4395, 0.1784, 0.8858], ["H", 0.3517, 0.9153, 0.8923]]}, "definitions": "The barrier for holes is the channel's valence edge less the insulator's, and that for electrons is the insulator's conduction edge less the channel's. By our own rule, the glass's valence edge passes over one filled level for every 20 anions, which in oxides usually puts it 0.2 to 0.7 eV under the highest, and with nitrogen can put it further. Its conduction edge passes over up to as many empty levels that are spread over fewer than ten atoms.", "run_times": ["r²SCAN and HSE06 on the channel in our DFT code, 2 runs (3 to 12 atoms): 8 to 30 s each on 16 vCPUs (AMD EPYC, Intel Xeon).", "melt, quench and vibrations of the glass with PET-MAD, 6 runs (105 atoms): 959 to 2,937 s each on 4 vCPUs (AMD EPYC, Intel Xeon).", "r²SCAN relaxation of the glass in our DFT code, 6 runs (105 atoms): 75 to 466 s each on 16 vCPUs (AMD EPYC, Intel Xeon).", "levels of the glass in our DFT code, once with HSE06 and twice with dielectric-dependent PBE0, 6 runs (105 atoms): 253 to 497 s each on 16 vCPUs (AMD EPYC).", "melt and quench of the film with PET-MAD, 16 runs (127 atoms): 1,315 to 2,535 s each on 4 vCPUs (AMD EPYC, Intel Xeon).", "relaxation of the sheet on the film with PET-MAD and D3, 16 runs (163 atoms): 254 to 570 s each on 4 vCPUs (AMD EPYC, Intel Xeon).", "r²SCAN+rVV10 relaxation of the stack in our DFT code, 16 runs (163 atoms): 51 to 267 s each on 16 vCPUs (AMD EPYC, Intel Xeon)."]}